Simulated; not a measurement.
{"formula": "SiTe", "space_group": "Cmc2_1", "property": "orbital make-up of the electronic states", "method": {"name": "r²SCAN+rVV10, with Löwdin's projections of the states", "program": "our DFT code", "known_error": "In our tests on 61 crystals, our DFT code and VASP agreed within 0.05 eV on a centre and 1 point on a share nine times in ten, but another choice of orbitals often changes a share by 10 to 60% of itself, and typically moves a centre by 0.1 eV, or by 0.3 for an early metal's d and 0.7 for a metal's p."}, "notes": ["Our DFT code projects the states on free atoms' orbitals, made orthogonal by Löwdin's method, and our own script averages over energy, so counts and shares are approximate.", "A shell's centre is the mean energy of the middle 80% of its filled states, over all its element's atoms, and its marks are the means around their 10% and 90% points. Its count includes its share of the bonds, so a formally empty shell has one too.", "Energies are from the valence-band top, and states are counted down to −17 eV. A shell may have gaps between its marks, so its centre is a mean and needn't be a level. Weight in a distant band can pull a mark far out, and the centre too.", "The shares of the highest filled and the lowest empty state are means over any states that are degenerate with them. Those within 0.3 eV can differ, since a flatter band nearby can outweigh that state.", "These states are calculated without spin–orbit coupling, which would split Te 5p.", "The remaining notes are on the crystal's structure and ground state.", "Without spin–orbit coupling, a narrow gap in r²SCAN+rVV10 of a compound of Sb, Te, Hg or Tl can be too wide as well as too narrow."], "caution": "Some of these results are doubtful; see the notes after them.", "values": {"filled_shells": {"Si 3p": {"electrons_per_atom": 2.6, "centre_eV": null, "lower_mark_eV": null, "upper_mark_eV": -2.0}, "Te 5s": {"electrons_per_atom": 1.8, "centre_eV": -11.22, "lower_mark_eV": -12.8, "upper_mark_eV": -5.8}, "Te 5p": {"electrons_per_atom": 4.2, "centre_eV": -2.79, "lower_mark_eV": -6.1, "upper_mark_eV": -0.7}}, "shares_within_0.3_eV_of_the_valence_band_top_percent": {"Te 5p": 75, "Si 3p": 17, "Te 5s": 1, "the rest": 7}, "shares_within_0.3_eV_of_the_conduction_band_bottom_percent": {"Te 5p": 23, "Si 3p": 16, "Te 5s": 2, "the rest": 59}, "shares_of_the_highest_filled_state_percent": {"Te 5p": 67, "Si 3p": 22, "Te 5s": 1, "the rest": 11}, "shares_of_the_lowest_empty_state_percent": {"Te 5p": 23, "Si 3p": 15, "Te 5s": 3, "the rest": 59}}, "structure": {"cell": {"a": 3.839, "b": 14.69, "c": 4.066}, "sites": [["Si", "4a", 0, 0.0414, 0], ["Te", "4a", 0, 0.3496, 0.3936]], "relaxed_in": "r²SCAN+rVV10", "starting_structure": "a calculated one from the Alexandria database"}, "ground_state": {"method": "r²SCAN+rVV10", "program": "our DFT code", "energy_above_hull_meV_per_atom": 58, "magnetic_order": "none"}, "notes_on_the_results": {"notes": ["Part of Si 3p lies far down, among the s bands, which pull its lower mark down to −10.7 eV, and can pull its centre too, which comes out at −4.70 eV, so neither is given as a value.", "The rest of the states lies in shells that aren't named, such as most elements' outer s, or in no orbital, as between the atoms. At the conduction-band bottom it is so large that the named shells are a poor description.", "The remaining notes are on the crystal's structure and ground state.", "The crystal's relaxation began in space group P2_1 with 4 atoms in the primitive cell, and ended within 0.03 Å of the higher symmetry of space group Cmc2_1."]}, "run_times": {"this_property": ["Our DFT code, r²SCAN+rVV10 single point with density of states (4 atoms, 448 k-points, 3,150-point k-mesh for the density of states): 16 s on 16 vCPUs (AMD EPYC)."]}}